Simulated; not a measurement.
{"formula": "Li2SO4·H2O", "space_group": "P2_1", "property": "spin–orbit splittings at the band edges", "method": {"name": "r²SCAN with spin–orbit coupling", "program": "dft", "known_error": "In our tests on 11 semiconductors with no atom heavier than tellurium, r²SCAN's split-off energies were typically 5% under the measured ones (in Carrier and Wei, arXiv:cond-mat/0403409), while its gaps are usually too narrow, and its spin splittings have had only one test against measurement (Sakano et al., arXiv:1205.3005)."}, "notes": ["The bands, and so the gap, were made self-consistent with spin–orbit coupling, with no atom moved.", "The remaining notes are on the crystal's structure and ground state.", "The gap in r²SCAN is typically 20 to 30% too narrow, by our tests."], "structure": {"cell": {"a": 5.457, "b": 4.822, "c": 8.134, "beta": 107.04}, "sites": [["Li", "2a", 0.0593, 0, 0.3953], ["Li", "2a", 0.1958, 0.51, 0.0067], ["H", "2a", 0.4714, 0.8897, 0.3152], ["H", "2a", 0.4926, 0.633, 0.5489], ["S", "2a", 0.2088, 0.0125, 0.7918], ["O", "2a", 0.0649, 0.1243, 0.6209], ["O", "2a", 0.1025, 0.1336, 0.9241], ["O", "2a", 0.1759, 0.707, 0.7899], ["O", "2a", 0.4136, 0.9631, 0.4088], ["O", "2a", 0.481, 0.0868, 0.8289]], "relaxed_in": "r²SCAN", "starting_structure": "a measured one from the Crystallography Open Database"}, "values": {"r²SCAN_gap_without_the_coupling_eV": 6.48, "r²SCAN_gap_with_the_coupling_eV": 6.48, "valence_top_at": "Γ", "conduction_bottom_at": "Γ", "valence_spin_splitting_meV": 0, "valence_spin_splitting_coefficient_α_eV_Å": "under 0.05", "conduction_spin_splitting_meV": 0, "conduction_spin_splitting_coefficient_α_eV_Å": "under 0.05"}, "ground_state": {"method": "r²SCAN", "program": "dft", "energy_above_hull_meV_per_atom": 0, "magnetic_order": "none"}, "notes_on_the_results": {"notes": ["Without the coupling, neither edge is a threefold level that lies clear of the other bands, so no split-off energy is given.", "Spins at the valence edge: the band's two branches lie within 1 meV of each other. Near Γ they have no splitting that is linear in k, or one with a coefficient under 0.05 eV Å. The fit gives about 0.009, which is too small to be resolved here.", "Spins at the conduction edge: the band's two branches lie within 1 meV of each other. Near Γ they have no splitting that is linear in k, or one with a coefficient under 0.05 eV Å."]}, "run_times": {"this_property": ["r²SCAN+SOC single point with band energies (20 atoms, 48 k-points, with a search for the band edges over many further k-points): 36 s on 16 vCPUs (AMD EPYC)."]}}